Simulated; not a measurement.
{"formula": "Tb3Fe5O12", "space_group": "Ia-3d", "property": "the elastic constants, and the bulk, shear and Young's moduli, in a hybrid", "method": {"name": "small strains in a hybrid, starting from the crystal as relaxed in r²SCANh", "program": "dft", "run_in": "r²SCANh", "as_run": ["The DFT code strained the relaxed crystal in r²SCANh. Its stresses aren't corrected for its coarse k-mesh, since r²SCAN may not hold this insulator's state."], "in_general": "The crystal is strained slightly along each independent direction, in the hybrid that relaxed it and its own magnetic order. Each cell's atoms are relaxed on a coarse k-mesh, and r²SCAN's change of stress on a fine one corrects for that, except in a magnetic or correlated insulator, or where a strain nearly closes r²SCAN's gap. The moduli are Hill's means at 0 K. The DFT code relaxes the crystal and each strained cell's atoms, and gives the stresses. Our own scripts combine them and fit the constants.", "caveats": ["Our PAW files hold the 4f electrons of Tb in the core, as those of a trivalent ion, so its 4f moments and levels are left out unless a method treats that shell by name."]}, "notes": ["The DFT code strained the relaxed crystal in r²SCANh. Its stresses aren't corrected for its coarse k-mesh, since r²SCAN may not hold this insulator's state."], "values": {"bulk_modulus_in_GPa": 173, "shear_modulus_in_GPa": 80, "Young's_modulus_in_GPa": 208}, "structure": {"cell": {"a": 12.367}, "sites": [["Tb", "24c", 0.125, 0, 0.25], ["Fe", "16a", 0, 0, 0], ["Fe", "24d", 0.375, 0, 0.25], ["O", "96h", 0.0275, 0.0564, 0.6503]], "relaxed_in": "r²SCANh", "starting_structure": "a measured one from the Crystallography Open Database"}, "notes_on_the_results": {"notes": ["Elastic constants in GPa (atoms relaxed under strains of about 1%): C₁₁ = 283, C₁₂ = 118, C₄₄ = 78.7.", "A polycrystal, by Hill's mean: bulk modulus 173 GPa, shear modulus 80.1 GPa, Young's modulus 208 GPa, Poisson's ratio 0.30."]}, "run_times": {"this_calculation": ["r²SCANh relaxation in a fixed cell for the elastic constants, 3 runs (80 atoms, 2 k-points, spin-polarised): from 26 min (2 steps) to 42 min (8 steps) on 32 vCPUs (Intel Xeon), summing to 96 min."]}}